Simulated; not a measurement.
{"material": "amorphous Hf₈₅La₁₅ oxide", "family": "amorphous high-κ oxides", "design": {"base": "Hf", "second": "La", "second_percent": 15, "third": null, "third_percent": 0, "fourth": null, "fourth_percent": 0, "nitrogen": 0}, "nominal_atomic_percent": {"Hf": 29.06, "La": 5.13, "O": 65.81}, "method": "One cell of this glass, which learned potentials quenched from the melt and DFT then relaxed. One cell's values scatter about the glass's. Springs kept the hot anions from pairing. So fast a quench leaves more disorder than a real glass has, and the composition may really crystallise or unmix. VASP then calculated the cells in r²SCAN+rVV10 at one k-point, without spin. A cell counts as relaxed if no force is over 0.15 eV/Å. A learned potential proposes how the ions follow a strain or a field, and directions in which it slides are pinned. That can leave one cell's modulus a fifth too high. The moduli are Voigt's averages, an upper bound. Neighbours are counted within 1.32 times the cation's usual distance to its three nearest anions, and their means are over the cations. The mean bond length averages each kind of bond's median. The formation energy is from the elements' crystals and molecules, whose runs had their own cutoff and k-meshes, with no correction. The electrons' responses are plain r²SCAN's. The spectrum is of independent electrons on a finer mesh, with the empty bands raised by HSE06's shift. Tauc's line is fitted where α is 30,000 to 200,000 per cm, and no gap is given where it ends well below the cells' lowest transitions. The index is at 633 nm, from ε∞ in a finite field, with that spectrum's dispersion.", "check_against_measurements": {"summary": "Against measurements on dense films and bulk glasses of oxides and oxynitrides, this method's mean error, and its root-mean-square error in a change, were: density 1% low and 5% (45 cases); Young's modulus 18% low and 21% (29 cases); index 1% high and 3% (34 cases); dielectric constant κ 3% low and 37% (76 cases); Tauc gap 13% low and 23% (31 cases, and 1 with no value). Over amorphous materials of all sorts, they were 1% high and 2% for 50 bond lengths, and 1% high and 13% for 53 coordination numbers. No formation energy or thermal conductivity was compared.", "properties": {"density": {"bar": "met", "least_change_taken_as_resolved": "12%"}, "Young's modulus": {"bar": "missed, with an error in a change of 21% (23% among films), against a bar of 11% and 64% for predicting no change", "least_change_taken_as_resolved": "26%"}, "refractive index": {"bar": "missed, with an error in a change of 4.1% among films, against a bar of 3.5% and 19% for predicting no change", "least_change_taken_as_resolved": "7%"}, "dielectric constant κ": {"bar": "missed, with an error in a change of 37% (45% among films), against a bar of 15% and 90% for predicting no change", "least_change_taken_as_resolved": "57%"}, "Tauc gap": {"bar": "missed, with an error in a change of 23%, against a bar of 9% and 39% for predicting no change", "least_change_taken_as_resolved": "26%"}, "mean bond length": {"bar": "missed, with an error in a change of 2.7% among films, against a bar of 2% and 22% for predicting no change", "least_change_taken_as_resolved": "4%"}, "mean coordination number": {"bar": "missed, with an error in a change of 13% (15% among films), against a bar of 10% and 69% for predicting no change", "least_change_taken_as_resolved": "17%"}}}, "atoms_in_the_cell": {"Hf": 29, "La": 6, "O": 67}, "density_g_per_cm3": 8.825, "youngs_modulus_gpa": 137.118, "mean_coordination": 6.457, "mean_bond_length_angstrom": 2.181, "formation_energy_ev_per_atom": -3.741, "bulk_modulus_gpa": 125.24, "shear_modulus_gpa": 52.036, "failures": [], "structure_from_the_learned_potential": {"cubic_cell_side_angstrom": 11.039, "positions_angstrom": {"Hf": [[8.375, 5.981, 3.43], [3.101, 3.704, 10.04], [10.147, 8.376, 2.093], [6.366, 9.869, 6.22], [6.172, 4.429, 9.037], [7.411, 10.916, 3.325], [8.38, 6.777, 10.61], [1.234, 10.927, 3.397], [7.927, 1.612, 8.545], [5.893, 9.863, 10.461], [3.708, 1.69, 4.682], [6.426, 2.904, 3.515], [4.415, 1.506, 8.086], [5.484, 5.192, 1.351], [4.218, 4.322, 6.246], [5.364, 7.452, 4.05], [2.502, 0.281, 10.82], [4.381, 10.059, 2.573], [10.252, 10.945, 6.054], [1.547, 5.959, 7.824], [2.449, 5.699, 4.184], [2.737, 3.425, 2.198], [0.227, 5.353, 1.161], [10.954, 7.743, 5.649], [5.316, 7.295, 7.825], [0.379, 8.472, 9.523], [8.542, 9.078, 8.401], [5.547, 1.684, 0.596], [8.808, 3.472, 0.516]], "La": [[3.003, 7.414, 0.602], [8.392, 5.694, 6.921], [0.408, 2.025, 8.512], [9.681, 0.184, 0.351], [2.681, 9.43, 6.393], [10.261, 3.021, 3.795]], "O": [[8.573, 7.056, 1.633], [3.421, 5.462, 2.261], [1.788, 7.336, 5.059], [7.202, 6.953, 4.693], [7.079, 0.688, 10.282], [1.061, 4.554, 3.036], [0.626, 9.62, 4.917], [8.889, 4.649, 4.868], [1.043, 8.115, 7.588], [9.291, 2.207, 9.992], [5.28, 3.045, 10.263], [5.282, 1.056, 3.445], [2.231, 4.906, 6.109], [4.539, 0.371, 10.042], [10.069, 10.135, 9.148], [5.939, 9.555, 3.998], [7.219, 2.477, 1.331], [6.195, 2.307, 7.917], [1.997, 1.831, 3.335], [9.985, 2.218, 1.552], [4.87, 8.365, 6.043], [1.718, 4.192, 0.516], [1.953, 9.427, 10.263], [4.495, 9.129, 0.682], [6.078, 10.82, 1.471], [0.911, 0.227, 7.032], [4.187, 3.851, 8.261], [10.682, 0.813, 4.308], [7.142, 8.19, 7.131], [3.679, 8.292, 3.125], [5.479, 2.99, 5.25], [0.818, 7.104, 1.805], [4.263, 5.384, 10.692], [4.904, 3.271, 2.035], [1.286, 6.702, 9.904], [3.094, 10.751, 4.389], [6.726, 6.435, 9.187], [9.69, 9.046, 6.614], [3.292, 2.23, 6.529], [9.375, 7.262, 8.836], [9.454, 1.443, 7.177], [7.607, 8.778, 10.257], [4.727, 0.001, 6.736], [9.958, 7.342, 3.924], [8.721, 9.912, 2.299], [5.894, 5.31, 7.098], [10.786, 6.018, 6.693], [4.376, 5.926, 4.873], [5.728, 6.962, 2.091], [7.979, 10.574, 5.209], [8.014, 1.779, 3.745], [6.833, 4.745, 2.925], [3.279, 2.162, 0.61], [10.129, 8.255, 0.078], [9.591, 4.66, 2.181], [5.008, 8.859, 8.972], [3.45, 6.6, 7.809], [3.32, 3.663, 4.215], [9.807, 5.197, 10.764], [2.699, 1.775, 9.188], [0.69, 0.935, 10.578], [1.52, 4.192, 8.817], [0.248, 10.042, 1.941], [8.005, 3.912, 8.48], [2.724, 10.857, 1.76], [7.166, 4.96, 0.097], [7.364, 10.708, 7.862]]}}, "structure_relaxed_by_dft": {"cubic_cell_side_angstrom": 11.004, "positions_angstrom": {"Hf": [[8.354, 5.956, 3.422], [3.082, 3.676, 10.005], [10.113, 8.343, 2.099], [6.341, 9.853, 6.197], [6.126, 4.418, 9.019], [7.385, 10.883, 3.311], [8.349, 6.757, 10.583], [1.228, 10.893, 3.381], [7.909, 1.635, 8.501], [5.877, 9.837, 10.44], [3.705, 1.673, 4.693], [6.41, 2.898, 3.503], [4.425, 1.534, 8.086], [5.469, 5.2, 1.366], [4.201, 4.307, 6.215], [5.352, 7.441, 4.046], [2.508, 0.264, 10.789], [4.355, 10.026, 2.575], [10.192, 10.898, 6.011], [1.528, 5.924, 7.787], [2.447, 5.708, 4.154], [2.744, 3.401, 2.199], [0.245, 5.355, 1.13], [10.917, 7.725, 5.633], [5.298, 7.272, 7.796], [0.36, 8.426, 9.498], [8.5, 9.058, 8.379], [5.53, 1.676, 0.6], [8.785, 3.478, 0.5]], "La": [[3.005, 7.379, 0.579], [8.343, 5.689, 6.907], [0.413, 1.976, 8.492], [9.629, 0.182, 0.354], [2.663, 9.4, 6.397], [10.251, 3.02, 3.769]], "O": [[8.524, 7.036, 1.638], [3.45, 5.45, 2.243], [1.798, 7.327, 5.085], [7.182, 6.927, 4.697], [7.056, 0.681, 10.231], [1.072, 4.554, 3.008], [0.588, 9.578, 4.877], [8.845, 4.612, 4.857], [1.022, 8.066, 7.579], [9.266, 2.198, 9.951], [5.238, 2.943, 10.147], [5.267, 1.064, 3.404], [2.216, 4.895, 6.072], [4.523, 0.348, 9.987], [10.048, 10.094, 9.145], [5.92, 9.538, 4.001], [7.205, 2.473, 1.328], [6.195, 2.336, 7.834], [1.99, 1.828, 3.343], [9.987, 2.24, 1.53], [4.851, 8.35, 6.025], [1.737, 4.182, 0.516], [1.945, 9.386, 10.209], [4.443, 9.134, 0.678], [6.067, 10.778, 1.462], [0.908, 0.182, 7.003], [4.159, 3.837, 8.224], [10.65, 0.821, 4.292], [7.117, 8.17, 7.108], [3.651, 8.251, 3.134], [5.462, 2.966, 5.24], [0.842, 7.091, 1.839], [4.292, 5.316, 10.632], [4.903, 3.273, 2.006], [1.255, 6.647, 9.927], [3.086, 10.702, 4.374], [6.704, 6.433, 9.161], [9.653, 9.006, 6.609], [3.273, 2.244, 6.522], [9.35, 7.248, 8.809], [9.43, 1.443, 7.137], [7.594, 8.759, 10.244], [4.721, 0.043, 6.691], [9.922, 7.305, 3.919], [8.686, 9.873, 2.291], [5.864, 5.299, 7.092], [10.741, 5.985, 6.66], [4.368, 5.913, 4.86], [5.717, 6.991, 2.071], [7.982, 10.537, 5.193], [8.001, 1.773, 3.718], [6.788, 4.752, 2.927], [3.286, 2.129, 0.624], [10.093, 8.182, 0.095], [9.556, 4.666, 2.163], [4.989, 8.832, 8.948], [3.423, 6.588, 7.79], [3.337, 3.659, 4.198], [9.774, 5.188, 10.721], [2.686, 1.755, 9.172], [0.696, 0.921, 10.569], [1.506, 4.16, 8.778], [0.226, 10.018, 1.925], [7.983, 3.911, 8.489], [2.698, 10.823, 1.769], [7.131, 4.93, 0.089], [7.345, 10.686, 7.824]]}}, "run_times": ["melt and quench on the learned potential PET-MAD-S 1.6 (with VASP's single points, to correct its pressure), 6 runs (97 to 102 atoms): 3,233 to 6,930 s each on 4 vCPUs (AMD EPYC, Intel Xeon).", "r²SCAN+rVV10 relaxation in VASP, 6 runs (97 to 102 atoms): 569 to 1,475 s each on 16 vCPUs (AMD EPYC).", "r²SCAN response to a field in VASP, 4 runs (97 to 102 atoms): 2,121 to 3,089 s each on 16 vCPUs (AMD EPYC, Intel Xeon).", "r²SCAN+rVV10 force constants in VASP, 4 runs (97 to 102 atoms): 677 to 1,576 s each on 16 vCPUs (AMD EPYC, Intel Xeon).", "r²SCAN+rVV10 elastic constants in VASP, 6 runs (97 to 102 atoms): 1,070 to 6,601 s each on 16 vCPUs (AMD EPYC, Intel Xeon).", "HSE06 levels in VASP, 4 runs (97 to 102 atoms): 211 to 389 s each on 16 vCPUs (AMD EPYC, Intel Xeon).", "r²SCAN optical spectrum in VASP, 4 runs (97 to 102 atoms): 599 to 1,432 s each on 16 vCPUs (AMD EPYC, Intel Xeon)."]}